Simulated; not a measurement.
{"formula": "KCr3S5", "space_group": "C2/m", "property": "electronic permittivity and Born charges", "method": {"name": "HSE06 perturbation theory, with the ions held, on the structure from r²SCAN, in its magnetic order and averaged over that order's domains", "program": "dft", "known_error": "In our tests of HSE06 on 15 magnetic insulators, beside four in which it gave no value or didn't finish, the electronic permittivity was typically 6% from the measured one, and no crystal's mean error was much over 10%, except in two compounds of Eu, whose values were 20 and 51% too high."}, "notes": ["The indices and the reflectance, at normal incidence, hold well below the gap and above the vibrations, and the polarisability is by Clausius and Mossotti's relation. A single permittivity is a mean over directions, and the single index and the reflectance follow from the mean electronic permittivity. The principal indices are listed lowest first, and the birefringence is their spread.", "Tensors have x along a and y in the plane of a and b, and a Born tensor is that of the atom at its site's listed position, with a row for each direction of the field. An element's sites are numbered in the structure's order.", "The structure's stability wasn't tested in HSE06.", "The remaining notes are on the crystal's structure and ground state.", "r²SCAN can choose the wrong magnetic order, or give one to a crystal that really has none."], "caution": "Some of these results are doubtful; see the notes after them.", "values": {"electronic_permittivity": 7.24, "refractive_index": 2.69, "principal_refractive_indices": [2.481, 2.709, 2.868], "birefringence": 0.387, "reflectance_below_the_gap": 0.21, "electronic_polarisability_Å3_per_formula_unit": 27.8, "electronic_permittivity_tensor": [[6.28, 0, -0.37], [0, 8.22, 0], [-0.37, 0, 7.21]], "born_charges_e": [{"site": "K", "mean": 1.44, "tensor": [[1.79, 0, 0.25], [0, 1.05, 0], [0.21, 0, 1.47]]}, {"site": "Cr1", "mean": 2.38, "tensor": [[2.01, 0, -1.88], [0, 2.93, 0], [-0.72, 0, 2.19]]}, {"site": "Cr2", "mean": 2.4, "tensor": [[1.48, 0, -0.87], [0, 2.83, 0], [-1.2, 0, 2.89]]}, {"site": "Cr3", "mean": 2.49, "tensor": [[2.06, 0, 1.05], [0, 2.99, 0], [0.85, 0, 2.41]]}, {"site": "Cr4", "mean": 2.35, "tensor": [[1.58, 0, -0.42], [0, 3.14, 0], [-0.69, 0, 2.34]]}, {"site": "S1", "mean": -2.0, "tensor": [[-1.99, 0, 0.11], [0, -2.91, 0], [-0.14, 0, -1.08]]}, {"site": "S2", "mean": -1.63, "tensor": [[-1.35, 0, 0.1], [0, -1.88, 0], [0.35, 0, -1.65]]}, {"site": "S3", "mean": -1.51, "tensor": [[-1.2, 0, -0.35], [0, -1.85, 0], [-0.23, 0, -1.49]]}, {"site": "S4", "mean": -1.74, "tensor": [[-1.48, 0, 0.66], [0, -2.03, 0], [0.27, 0, -1.71]]}, {"site": "S5", "mean": -1.79, "tensor": [[-1.16, 0, -0.03], [0, -1.38, 0], [0.35, 0, -2.83]]}]}, "structure": {"cell": {"a": 19.297, "b": 3.523, "c": 12.169, "beta": 123.39}, "sites": [["K", "4i", 0.2463, 0, 0.327], ["Cr", "2a", 0, 0, 0], ["Cr", "2c", 0, 0, 0.5], ["Cr", "4i", 0.3368, 0, 0.1119], ["Cr", "4i", 0.4827, 0, 0.7273], ["S", "4i", 0.0737, 0, 0.8909], ["S", "4i", 0.0959, 0, 0.4234], ["S", "4i", 0.2433, 0, 0.8827], ["S", "4i", 0.4176, 0, 0.8455], ["S", "4i", 0.4251, 0, 0.3494]], "relaxed_in": "r²SCAN", "starting_structure": "a calculated one from the Materials Project"}, "ground_state": {"method": "r²SCAN", "program": "dft", "energy_above_hull_meV_per_atom": 0, "magnetic_order": "antiferromagnetic"}, "notes_on_the_results": {"notes": ["Those differ slightly, which adds to the error of any difference between the runs, and can by itself fail a check.", "The field's k-mesh was a little too coarse. So HSE06's response is corrected by half of the change that PBEsol+U shows from that mesh to a converged one, since HSE06's electronic permittivity changed by about that share in our tests. Uncorrected, the mean electronic permittivity is 7.08.", "Where the gap without exact exchange is narrow or closed, as it is here, HSE06's electronic permittivity can be far off.", "The remaining notes are on the crystal's structure and ground state.", "In its magnetic order, a distortion shifts atoms by up to 0.04 Å, which is averaged out in the structure that is given.", "Without a U, the gap in r²SCAN of a compound with moments on an open d shell can be several times too narrow."]}, "run_times": {"this_property": ["HSE06 single point (36 atoms, 12 k-points, spin-polarised): 2.3 min on 16 vCPUs (AMD EPYC).", "HSE06 DFPT permittivity and Born charges with their ground state (36 atoms, 12 k-points, spin-polarised): 76 min on 32 vCPUs (AMD EPYC).", "PBEsol+U single point, 2 runs (36 atoms, spin-polarised): 18 s (20 k-points) and 33 s (90 k-points) on 16 vCPUs (AMD EPYC).", "PBEsol+U single point with band energies, 2 runs (36 atoms, 90 k-points, spin-polarised): 74 s (bands at 27 k-points) and 2.3 min (bands at 51 k-points) on 16 vCPUs (AMD EPYC).", "PBEsol+U DFPT permittivity and Born charges with their ground state (36 atoms, 12 k-points, spin-polarised): 9.7 min on 16 vCPUs (AMD EPYC).", "PBEsol+U DFPT permittivity and Born charges with their ground state (36 atoms, 40 k-points, further k-points of its own for the field's response, spin-polarised): 5.8 min on 16 vCPUs (AMD EPYC).", "Together these used 46 vCPU-hours."]}}